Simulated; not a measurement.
{"formula": "Sc6Sn2O", "space_group": "Fm-3m", "property": "optical response and colour of a metal", "method": {"name": "r²SCAN", "program": "dft", "known_error": "In our tests on 21 metals, its reflectance near 633 nm missed the measured one by 4 percentage points in the median, but by 19 to 28 in copper, TiN and AuAl₂, and in an earlier test by 38 in VN."}, "notes": ["The spectrum is that of independent particles, without local fields or spin–orbit coupling. The free electrons' damping isn't calculated, but taken as 0.1 eV. The transitions between bands are smeared by 0.1 eV, and their lifetimes, which would smooth peaks and dips, are left out.", "A reflectance is a flat surface's at normal incidence, and the colour is that of its mirror reflection in daylight. They and ε are means over polarisations. The film is free-standing and has that mean ε, and the sunlight is AM1.5G. The sphere is far smaller than the wavelength, and a value for a range is a mean over photon energy. The dip is the lowest clear local minimum from 390 to 750 nm, and its place is only rough.", "These are the figures of the magnetic order that is given, and can change much with that order. The plasma energy and colour can be far off if the moments are false.", "The lowest plasmon is taken as the first energy at which ε₁ rises through zero with an ε₂ under 2, or under 5 if that zero is sharp. The strongest peak of energy loss can lie far higher. Over 8 eV ε₁ often grazes zero, so the plasmon can be many eV wide, and another zero could have counted. Its energy hasn't been tested against measurement.", "The remaining notes are on the crystal's structure and ground state.", "r²SCAN can give a metal moments that are too large, or that the real one lacks, and can choose the wrong order."], "caution": "The crystal's structure or ground state is in some doubt; see the notes after the results.", "values": {"unscreened_plasma_energy_of_free_electrons_eV": 2.58, "lowest_plasmon_eV": 13.97, "interband_onset_eV": null, "reflectance_percent": {"450 nm": 41, "550 nm": 40, "633 nm": 38, "650 nm": 36}, "permittivity_at_633_nm": {"ε1": 5.6, "ε2": 11}, "dip_in_reflectance": {"wavelength_nm": 680, "reflectance_percent": 34}, "interband_ε2": {"0.5 eV": 52, "0.75 eV": 52, "1 eV": 25, "1.25 eV": 22, "1.5 eV": 10, "2 eV": 11, "3 eV": 11, "5 eV": 9.2}, "colour_CIELAB": {"L*": 69, "a*": 1, "b*": -2, "C*": 3}, "sunlight_absorbed_by_an_opaque_piece_percent": 51, "daylight_through_a_10_nm_film_percent": 37, "absorption_of_a_small_sphere_in_water_um2_per_um3": {"400 to 700 nm": 17, "700 to 1350 nm": 9.7}, "mean_interband_ε2_from_800_to_2500_nm": 32}, "structure": {"cell": {"a": 8.956}, "sites": [["Sc", "24e", 0.2514, 0, 0], ["Sn", "8c", 0.25, 0.25, 0.25], ["O", "4a", 0, 0, 0]], "relaxed_in": "r²SCAN", "starting_structure": "a calculated one from the Alexandria database"}, "ground_state": {"method": "r²SCAN", "program": "dft", "energy_above_hull_meV_per_atom": 47, "magnetic_order": "ferromagnetic"}, "notes_on_the_results": {"notes": ["The mean ε₁ first rises through zero at 0.32 eV, but with an ε₂ of 62 that is too damped to count as a plasmon. The lowest zero that is sharp, or has little loss, is the plasmon at 13.97 eV.", "Up to 8 eV, the mean ε₂ of the transitions between bands has local peaks of 60 at 0.6 eV, 14 at 2.8 eV, 11 at 3.6 eV and 11 at 5.4 eV. It is already over 1 at 0.3 eV, the lowest energy that is looked at, so no onset is given. A clear window, in which it stays under 1 just above the plasmon, is looked for only where the plasmon lies under 5 eV.", "Between 0.5 and 5 eV, a small sphere of it in water absorbs with its most prominent peak at 3.12 eV, where its cross-section for each volume is 32 μm² per μm³ and ε is 0.52 + 8.7i. By 5 eV that cross-section has risen further, to 48. The sphere's plasmon needs ε₁ near −3.5 and a small ε₂.", "The remaining notes are on the crystal's structure and ground state.", "Another structure of this formula, one from Alexandria in space group P-3m1, lies 41 meV per atom below the crystal."]}, "run_times": {"this_property": ["r²SCAN single point with independent-particle optics (9 atoms, 8×8×8 k-mesh, 82 empty bands, spin-polarised): 12 min on 4 vCPUs (AMD EPYC)."]}}